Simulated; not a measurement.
{"formula": "K3SiTe3", "space_group": "C2/m", "property": "effective masses", "method": {"name": "r²SCAN+rVV10 without spin–orbit coupling or phonons, as the bare bands' conductivity masses, averaged over each edge's carriers at 300 K", "program": "The DFT code and BoltzTraP2 26.3.1", "known_error": "In our tests against HSE06 with spin–orbit coupling, r²SCAN's mean masses were 8% off for the electrons of 12 semiconductors and 13% off for the holes of nine, which were mostly too light."}, "notes": ["A carrier's mass is the harmonic mean over directions.", "The distance to the next band is the least at one k-point, among the states within 0.1 eV of the edge.", "Spin–orbit coupling on its heavy atoms can change the masses markedly.", "Coordinates of k are in the reciprocal axes of the conventional cell.", "The remaining notes are on the crystal's structure and ground state.", "The gap in r²SCAN+rVV10 is typically 20 to 30% too narrow, by our tests."], "structure": {"cell": {"a": 9.602, "b": 13.567, "c": 8.82, "beta": 116.99}, "sites": [["K", "4e", 0.25, 0.25, 0], ["K", "4h", 0, 0.1579, 0.5], ["K", "4i", 0.2923, 0, 0.3249], ["Si", "4i", 0.3921, 0, 0.8605], ["Te", "4i", 0.1361, 0, 0.8783], ["Te", "8j", 0.0977, 0.3483, 0.2983]], "relaxed_in": "r²SCAN+rVV10", "starting_structure": "a measured one from the Crystallography Open Database"}, "values": {"electron_mass_mₑ": 0.62, "electron_masses_by_direction_mₑ": {"at 7° from c": 0.44, "along b": 0.76, "at 7° from the normal to the bc plane": 0.82}, "electron_density_of_states_mass_mₑ": 0.96, "effective_density_of_conduction_states_at_300_K_per_cm3": 2.4e+19, "conduction_bottom_at": "near k = (0.35, 0, 0.33)", "distance_to_the_next_conduction_band_eV": 0.59, "hole_mass_mₑ": 1.1, "hole_masses_by_direction_mₑ": {"at 3° from [10−1]": 0.62, "along b": 1.2, "at 8° from [101]": 2.6}, "hole_density_of_states_mass_mₑ": 1.1, "effective_density_of_valence_states_at_300_K_per_cm3": 3e+19, "valence_top_at": "zone-boundary point k = (0, 1, 0)", "distance_to_the_next_valence_band_eV": 0.23}, "ground_state": {"method": "r²SCAN+rVV10", "program": "dft", "energy_above_hull_meV_per_atom": 0, "magnetic_order": "none"}, "run_times": {"this_property": ["r²SCAN+rVV10 single point with band energies, 5 runs (14 atoms, 3×3×3 k-mesh): from 12 s (bands at 39 k-points) to 29 s (bands at 320 k-points) on 16 vCPUs (AMD EPYC), summing to 1.8 min.", "r²SCAN+rVV10 single point with band energies (14 atoms, 3×3×3 k-mesh, bands at 1 k-point): 11 s on 4 vCPUs (AMD EPYC).", "BoltzTraP2, band interpolation and Boltzmann transport (14 atoms, 6 bands, 523 irreducible k-points): 5 s on 4 vCPUs (AMD EPYC).", "Together these used 30 vCPU-minutes."]}}